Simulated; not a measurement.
{"formula": "Ni3Cr10O18", "space_group": "P-3", "property": "band gap", "method": {"name": "HSE06, without phonons or spin–orbit coupling", "program": "dft", "known_error": "In our tests on 44 magnetic insulators of 3d metals, HSE06 missed the measured gap, mostly an edge of absorption, by 0.7 eV on average, and was usually too wide."}, "notes": ["Whether the gap is direct is judged in the zone of the magnetic cell, which is twice as large as the crystal's primitive cell and folds its bands.", "Excitations within a partly filled d shell can absorb light far below this gap.", "The remaining notes are on the crystal's structure and ground state.", "r²SCAN+U can choose the wrong magnetic order, or give one to a crystal that really has none."], "structure": {"cell": {"a": 4.965, "c": 14.051}, "sites": [["Ni", "1a", 0, 0, 0], ["Ni", "2d", "1/3", "2/3", 0.02], ["Cr", "2c", 0, 0, 0.1719], ["Cr", "2c", 0, 0, 0.3529], ["Cr", "2d", "1/3", "2/3", 0.3241], ["Cr", "2d", "1/3", "2/3", 0.514], ["Cr", "2d", "1/3", "2/3", 0.8208], ["O", "6g", 0.005, 0.315, 0.7426], ["O", "6g", 0.0305, 0.6872, 0.9114], ["O", "6g", 0.0287, 0.3602, 0.4194]], "relaxed_in": "r²SCAN+U (U = 2.4 eV on Ni and 1 eV on Cr)", "starting_structure": "a calculated one from the Open Quantum Materials Database"}, "values": {"band_gap_eV": 3.97, "gap_type": "direct", "least_direct_gap_eV": 3.97, "sizes_of_the_largest_moments_within_atomic_spheres_μB": {"Cr": 2.45, "Ni": 1.69, "O": 0.13}}, "ground_state": {"method": "r²SCAN+U", "program": "dft", "energy_above_hull_meV_per_atom": 51, "band_gap_eV": 2.59, "magnetic_order": "antiferromagnetic"}, "run_times": {"this_property": ["HSE06 single point with band energies (62 atoms, 16 k-points, bands at 3 k-points, spin-polarised): 1.8 min on 32 vCPUs (AMD EPYC)."]}}